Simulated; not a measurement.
{"formula": "SnP4O12", "space_group": "Pbcn", "property": "Mössbauer parameters", "of": {"nucleus": "119Sn"}, "method": {"name": "r²SCAN", "program": "dft", "known_error": "In our tests its isomer shifts missed 27 measured ones by 0.12 mm/s on average, and its splittings were typically a quarter off, and too large for tin(II)."}, "notes": ["The parameters are for atoms at rest. Velocities are for the γ ray of 23.87 keV. The splitting has the sign of eQVzz, for the excited level's tabulated quadrupole moment Q of −132 mb (Stone, IAEA, INDC(NDS)-0833, 2021).", "The isomer shift is against CaSnO₃ or SnO₂, from the density at the nucleus by a straight line that is fitted to the measured shifts of 27 sites. How well it ranks similar crystals hasn't been tested.", "Spin–orbit coupling is left out, which can move the gradients at and beside Sn. In our tests it moved some heavy elements' by next to nothing, and Bi's in Bi₂Se₃ by over half.", "Where the asymmetry is near 1, the signs and Vzz's axis say little.", "The remaining notes are on the crystal's structure and ground state.", "The gap in r²SCAN is typically 20 to 30% too narrow, by our tests."], "values": {"sites": {"Sn": {"isomer_shift_mm_per_s": -0.29, "quadrupole_splitting_mm_per_s": 0.53, "Vzz_1e21_V_per_m2": -5.81, "asymmetry": 0.83, "Vzz_axis": "at 42° to its shortest bond (to O)"}}}, "structure": {"cell": {"a": 13.205, "b": 7.893, "c": 9.172}, "sites": [["Sn", "4c", 0, 0.1621, 0.25], ["P", "8d", 0.1498, 0.3339, 0.0028], ["P", "8d", 0.1475, 0.0422, 0.5178], ["O", "8d", 0.0675, 0.0328, 0.6346], ["O", "8d", 0.0708, 0.3295, 0.1224], ["O", "8d", 0.1201, 0.1521, 0.3895], ["O", "8d", 0.1353, 0.436, 0.8732], ["O", "8d", 0.1749, 0.1391, 0.9602], ["O", "8d", 0.2462, 0.1164, 0.5886]], "relaxed_in": "r²SCAN", "starting_structure": "a calculated one from the Materials Project"}, "ground_state": {"method": "r²SCAN", "program": "dft", "energy_above_hull_meV_per_atom": 19, "magnetic_order": "none"}, "notes_on_the_results": {"notes": ["By Löwdin's projections, Sn's valence shell holds 0.74 s and 1.35 p electrons, of which the p orbital along the axis of Vzz holds 0.46 electrons, and the two across it 0.44 each on average. These counts move charge from anions to cations, so they compare only between sites with like neighbours, and to about 0.03 electron. In our tests an imbalance of under 0.2 electron followed the gradient poorly. In a few test crystals an s electron was worth about +3.6 mm/s of shift, and a p electron −0.4."]}, "run_times": {"this_property": ["r²SCAN single point with electric field gradients (68 atoms, 54 k-points): 26 s on 16 vCPUs (AMD EPYC).", "r²SCAN single point (68 atoms, 54 k-points): 35 s on 16 vCPUs (AMD EPYC).", "Together these used 16 vCPU-minutes."]}}